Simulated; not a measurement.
{"formula": "C6H6I2N2O", "space_group": "P-1", "property": "relaxed structure and formation energy", "method": {"name": "r²SCAN+rVV10", "program": "dft", "known_error": "On molecular and organic crystals with hydrogen in our tests, none with a Hubbard U, it put 14 formation energies 0.1 eV per atom below their measured enthalpies, and made volumes 5% too small, on average. Its competing phases and elements may have used any of our builds. Put on one zero, their energies agreed within 0.13 meV per atom in nine of ten, but about one magnetic run in fifty ended in another state."}, "notes": ["The values with spin–orbit coupling rest on a further run, with no atom moved. All the others leave it out.", "The hull is built from a list of measured and predicted phases of these elements, in the same method. Most of those were relaxed by a learned potential and then loosely by DFT, which in a few left the potential's cell as it was.", "The formation energy leaves out zero-point energy, which matters with so much hydrogen, and in our tests those of compounds rich in N–H bonds lay 0.06 to 0.19 eV per atom below their measured enthalpies.", "The cohesive energy is relative to free atoms, and not to free molecules.", "An organic compound can lie far above the hull and still keep, since its bonds change only over high barriers.", "The groups are judged by their atoms' distances, and leave out bonds to metals.", "A label such as C1 counts that element's sites, in the structure's order.", "The formation energy is relative to graphite, H₂ molecules, O₂ molecules, N₂ molecules and solid I₂.", "Our list of phases has no other structure of this formula, so none was compared.", "In a crystal of molecules, the gap in r²SCAN+rVV10 was typically 35 to 45% narrower than by G₀W₀ in our tests.", "With spin–orbit coupling a gap in r²SCAN+rVV10 is usually too narrow, so it needn't be nearer the real one than the gap without."], "values": {"formation_energy_eV_per_atom": -0.174, "energy_above_hull_meV_per_atom": 215, "cohesive_energy_eV_per_atom": 4.62, "band_gap_eV": 2.26, "gap_is_direct": false, "least_direct_gap_eV": 2.35, "density_g_per_cm3": 2.83, "volume_Å3_per_atom": 12.96, "magnetic_order": "none", "formation_energy_with_spin_orbit_eV_per_atom": -0.173, "band_gap_with_spin_orbit_eV": 2.04, "least_direct_gap_with_spin_orbit_eV": 2.13, "covalent_groups_of_non_metals_per_formula_unit": {"C6H6I2N2O": 1}, "dimensions_of_bonding": 0, "is_polar": false, "nearest_neighbours_Å": {"H–N": 1.01, "C–H": 1.08, "C–O": 1.24, "C–N": 1.33, "C–C": 1.38, "N–I": 2.38, "I–I": 2.84}, "neighbours": {"C1 and C5": "1 H at 1.08 Å and 2 C at 1.38 to 1.39 Å (C–C–C 119°)", "C2 and C3": "1 H at 1.08 Å, 1 N at 1.33 to 1.34 Å and 1 C at 1.38 to 1.39 Å (N–C–C 121°)", "C4": "3 C (2 at 1.39 and 1 at 1.50 Å)", "C6": "1 O at 1.24 Å, 1 N at 1.34 Å (O–C–N 123°) and 1 C at 1.50 Å", "H1, H2, H3 and H5": "1 C at 1.08 Å", "H4": "1 N at 1.01 Å, facing 1 I at 3.00 Å (N–H···I 157°)", "H6": "1 N at 1.03 Å, facing 1 O at 1.87 Å (N–H···O 173°)", "O": "1 C at 1.24 Å", "N1": "2 C at 1.33 and 1.34 Å (121° apart) and 1 I at 2.38 Å", "N2": "2 H at 1.01 and 1.03 Å (118° apart) and 1 C at 1.34 Å", "I1": "1 N at 2.38 Å and 1 I at 2.84 Å (N–I–I 178°)", "I2": "1 I at 2.84 Å"}, "lowest_mixture_of_other_formulas": [{"formula": "NH4I", "space_group": "P4/nmm", "share_of_atoms": 0.441, "formation_energy_eV_per_atom": -0.499, "structure_is_from": "the Materials Project"}, {"formula": "C", "share_of_atoms": 0.324}, {"formula": "NH4I3", "space_group": "Pnma", "share_of_atoms": 0.118, "formation_energy_eV_per_atom": -0.387, "structure_is_from": "the Materials Project"}, {"formula": "CO2", "space_group": "Pa-3", "share_of_atoms": 0.088, "formation_energy_eV_per_atom": -1.384, "structure_is_from": "the Materials Project"}, {"formula": "N2", "space_group": "P4_2/mnm", "share_of_atoms": 0.029, "formation_energy_eV_per_atom": -0.047, "structure_is_from": "the Materials Project"}], "energy_above_that_mixture_meV_per_atom": 215}, "measured": ["Measured at an unlisted temperature: a = 7.693 Å, b = 7.741 Å, c = 8.184 Å, α = 80.73°, β = 72.13° and γ = 85.70° (Chemical Communications (Cambridge, United Kingdom), 2007; COD 7113213). The relaxed volume is 3.7% smaller. In the measured cell, the relaxed fractional coordinates put every atom but H within 0.05 Å of its measured place, and every H within 0.23 Å. A measured place of H is often rough, above all where it was found with X-rays, which hardly see H and put it too near the atom that it is bonded to.", "Measured: volume 13.46 Å³/atom (293 K, diffraction)."], "structure": {"cell": {"a": 7.573, "b": 7.596, "c": 8.148, "alpha": 80.56, "beta": 72.32, "gamma": 86.56}, "sites": [["C", "2i", 0.0522, 0.2435, 0.4], ["C", "2i", 0.0556, 0.7145, 0.4402], ["C", "2i", 0.1381, 0.1214, 0.7017], ["C", "2i", 0.2077, 0.1339, 0.3931], ["C", "2i", 0.2482, 0.0697, 0.548], ["C", "2i", 0.3318, 0.0763, 0.2281], ["H", "2i", 0.0085, 0.294, 0.286], ["H", "2i", 0.1813, 0.6345, 0.4273], ["H", "2i", 0.1673, 0.0782, 0.8244], ["H", "2i", 0.2443, 0.2806, 0.0721], ["H", "2i", 0.3636, 0.9793, 0.549], ["H", "2i", 0.4055, 0.133, 0.9632], ["O", "2i", 0.441, 0.9499, 0.2371], ["N", "2i", 0.0108, 0.7737, 0.2945], ["N", "2i", 0.3149, 0.1639, 0.0771], ["I", "2i", 0.187, 0.6781, 0.0287], ["I", "2i", 0.3907, 0.549, 0.7163]], "relaxed_in": "r²SCAN+rVV10", "before_relaxation": {"source": "a measured one from the Crystallography Open Database", "space_group": "P-1", "cell": {"a": 7.693, "b": 7.741, "c": 8.184, "alpha": 80.73, "beta": 72.13, "gamma": 85.7}, "sites": [["C", "2i", 0.0533, 0.2428, 0.4013], ["C", "2i", 0.054, 0.7156, 0.4412], ["C", "2i", 0.1377, 0.1235, 0.7001], ["C", "2i", 0.2044, 0.135, 0.3936], ["C", "2i", 0.2464, 0.0715, 0.547], ["C", "2i", 0.3324, 0.0775, 0.228], ["H", "2i", 0.0236, 0.2876, 0.3005], ["H", "2i", 0.1591, 0.646, 0.4354], ["H", "2i", 0.1678, 0.0861, 0.802], ["H", "2i", 0.2393, 0.2511, 0.0795], ["H", "2i", 0.3461, 0.9954, 0.546], ["H", "2i", 0.3834, 0.1347, 0.9819], ["O", "2i", 0.4392, 0.9539, 0.236], ["N", "2i", 0.0091, 0.7742, 0.2959], ["N", "2i", 0.3165, 0.1647, 0.0788], ["I", "2i", 0.1888, 0.6748, 0.0243], ["I", "2i", 0.389, 0.5499, 0.7179]]}}, "notes_on_the_results": {"notes": ["DFT reaches this structure both by itself and after a learned potential has taken the relaxation's first steps. No distortion of lower symmetry was looked for, except any that an order of spins or orbitals brings, so the crystal may be unstable against one.", "The strongest bonds, judged by their lengths, form separate C₆H₆ON₂I₂ groups, and the shortest contact between those is H–O at 1.87 Å. Between atoms other than H it is O–N at 2.89 Å.", "The relaxed crystal is itself among the listed phases, and the Materials Project or the COD lists a sample in its space group.", "No moments survive from a start with parallel spins.", "The band gap is indirect, from the zone-boundary point k = (0, 0.5, 0) to a point near k = (0.32, −0.25, 0.45). The least direct gap lies at Γ. Here k is in the reciprocal axes of the conventional cell."]}, "run_times": {"relaxation_and_ground_state": ["The learned potential PET-MAD, first guess at the structure, which DFT may not use (34 atoms): 32 s on 4 vCPUs (AMD EPYC).", "r²SCAN+rVV10 single point, 3 runs (34 atoms): from 5 s (18 k-points) to 12 s (3×3×3 k-mesh, spin-polarised) on 16 vCPUs (AMD EPYC), summing to 24 s.", "r²SCAN+rVV10 relaxation, 5 runs (34 atoms): from 9 s (3×3×3 k-mesh, 2 steps) to 23 s (3×3×3 k-mesh, 13 steps) on 16 vCPUs (AMD EPYC), summing to 66 s.", "r²SCAN+rVV10 single point with band energies, 3 runs (34 atoms, 3×3×3 k-mesh): from 6 s (bands at 15 k-points) to 16 s (bands at 106 k-points) on 16 vCPUs (AMD EPYC), summing to 30 s.", "r²SCAN+rVV10+SOC single point with band energies, 2 runs (34 atoms, 18 k-points): 14 s (bands at 12 k-points) and 26 s (with a search for the band edges over many further k-points) on 16 vCPUs (AMD EPYC).", "Together these used 45 vCPU-minutes."]}}